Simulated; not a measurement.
{"formula": "MnAlSi", "space_group": "I4mm", "property": "relaxed structure and formation energy", "method": {"name": "r²SCAN", "program": "dft", "known_error": "On alloys and other crystals with few anions or none in our tests, it missed measured formation enthalpies by 0.05 eV per atom and volumes by 1.5% on average."}, "notes": ["A learned potential took the relaxation's first steps, and DFT finished it. No distortion of lower symmetry was looked for, except any that an order of spins or orbitals brings, so the crystal may be unstable against one.", "The hull is built from a list of measured and predicted phases of these elements, in the same method. Most of those were relaxed by a learned potential and then loosely by DFT, which in a few left the potential's cell as it was.", "In our tests the cohesive energies of 22 transition metals missed by 0.4 eV per atom on average, and a compound carries its elements' errors in proportion.", "The formation energy is relative to antiferromagnetic δ-Mn (lower in r²SCAN than its usual form), fcc Al and diamond Si.", "In an intermetallic compound, boride, carbide or silicide of a transition metal, the gap in r²SCAN can be too wide as well as too narrow."], "values": {"formation_energy_eV_per_atom": -0.289, "energy_above_hull_meV_per_atom": 29, "cohesive_energy_eV_per_atom": 4.12, "band_gap_eV": 0.87, "gap_is_direct": false, "least_direct_gap_eV": 1.13, "density_g_per_cm3": 5.13, "volume_Å3_per_atom": 11.87, "magnetic_order": "none", "dimensions_of_bonding": 3, "is_polar": true, "nearest_neighbours_Å": {"Mn–Si": 2.4, "Al–Si": 2.49}, "neighbours": {"Mn": "5 Si (4 at 2.40 and 1 at 2.84 Å), 5 Al (4 at 2.52 and 1 at 2.59 Å) and 4 Mn at 3.00 Å", "Al": "5 Si (1 at 2.49 and 4 at 2.58 Å), 5 Mn (4 at 2.52 and 1 at 2.59 Å) and 4 Al at 3.00 Å", "Si": "5 Mn (4 at 2.40 and 1 at 2.84 Å) and 5 Al (1 at 2.49 and 4 at 2.58 Å)"}, "shortest_distances_of_other_pairs_Å": {"Si–Si": 3.0}, "lowest_mixture_of_other_formulas": [{"formula": "Mn3Al2Si4", "space_group": "Cmcm", "share_of_atoms": 0.462, "formation_energy_eV_per_atom": -0.264, "structure_is_by_analogy": true}, {"formula": "Mn3Al9Si", "space_group": "P6_3/mmc", "share_of_atoms": 0.333, "formation_energy_eV_per_atom": -0.234, "structure_is_from": "the Materials Project"}, {"formula": "MnSi", "space_group": "P2_13", "share_of_atoms": 0.205, "formation_energy_eV_per_atom": -0.332, "structure_is_from": "the Materials Project"}], "energy_above_that_mixture_meV_per_atom": -21}, "structure": {"cell": {"a": 2.998, "c": 7.924}, "sites": [["Mn", "2a", 0, 0, 0], ["Al", "2a", 0, 0, 0.3272], ["Si", "2a", 0, 0, 0.6419]], "relaxed_in": "r²SCAN", "before_relaxation": {"source": "a calculated one from the Alexandria database", "space_group": "I4mm", "cell": {"a": 3.03, "c": 7.974}, "sites": [["Mn", "2a", 0, 0, 0], ["Al", "2a", 0, 0, 0.3262], ["Si", "2a", 0, 0, 0.6422]]}}, "notes_on_the_results": {"notes": ["The crystal lies 29 meV per atom above another structure of this formula, one from our own calculations in space group P4/nmm. That structure has a formation energy of −0.319 eV per atom and 11.9 Å³ per atom, and is listed with 6 atoms in its primitive cell. On its own mesh of k-points, that structure's gap is 0.9 eV in r²SCAN (a full calculation, which looks between those k-points, may find it up to 1 eV narrower, or closed).", "The relaxed crystal is itself among the listed phases, one built by analogy with a form of ReAlSi.", "No moments survive from a start with parallel spins.", "The band gap is indirect, from the zone-boundary point k = (0, 0, 1) to a point near k = (0.25, 0.02, 1). The least direct gap lies at a point near k = (0.26, 0, 1). Here k is in the reciprocal axes of the conventional cell."]}, "run_times": {"relaxation_and_ground_state": ["The learned potential PET-OMat, first guess at the structure, which DFT may not use (3 atoms): 10 s on 4 vCPUs (AMD EPYC).", "r²SCAN single point, 3 runs (3 atoms): from 3 s (1,176 k-points) to 11 s (243 k-points, spin-polarised) on 4 vCPUs (AMD EPYC), summing to 17 s.", "r²SCAN relaxation (3 atoms, 512 k-points, 6 steps): 10 s on 4 vCPUs (AMD EPYC).", "r²SCAN single point with band energies, 3 runs (3 atoms, 800 k-points): from 3 s (bands at 17 k-points) to 5 s (bands at 36 k-points) on 4 vCPUs, summing to 13 s.", "Together these used 3.3 vCPU-minutes."]}}